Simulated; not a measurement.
{"formula": "NdAuGe", "space_group": "P6_3mc", "property": "Seebeck coefficient against doping and temperature", "of": {"carriers": "holes"}, "method": {"name": "Boltzmann equation at a constant relaxation time, on HSE06's bands without spin–orbit coupling, as our own script fitted them to its levels and r²SCAN's", "program": "Our DFT code and BoltzTraP2 26.3.1", "known_error": "In our tests on five undoped semimetals at 300 K, it had the wrong sign in two, and missed the measured coefficients by 8 to 79 μV/K, while it gave another, Fe₂VAl, a false gap of about 1 eV. In later tests with our DFT code on ScAs and WSi₂, whose bands overlap by over 1 eV, it had the right signs, and missed their small coefficients by up to 7 μV/K. Our only test on a doped crystal whose bands overlap by over 0.1 eV in r²SCAN was Cu₃SbSe₄, which is really a semiconductor, and there it missed measured coefficients by up to 370 μV/K. Those tests were with spin–orbit coupling."}, "notes": ["Each mass is that of one parabolic band with as many holes and the same conductivity or Seebeck coefficient. Those are of the holes alone, and count the undoped crystal's own among them.", "The values without an axis are for grains of all orientations side by side.", "While one sign of carrier conducts, the coefficient depends on how the relaxation time changes with energy, and not on its length. The second set of values has scattering in proportion to the density of states, which in doped crystals missed measurements by more, nearly always falling short, and sometimes had the wrong sign. Among undoped semimetals it had the measured sign in CoSi, NbP, NbAs, TaAs and ScAs, but on r²SCAN's bands not in Fe₂VAl.", "Doping only moves the Fermi level in the static crystal's bands, which is crude at 10²¹ per cm³. Phonon drag and polarons are left out, and whether the crystal can be so doped or so heated isn't calculated.", "The remaining notes are on the crystal's structure and ground state.", "Nd is calculated as trivalent, with its 4f electrons held in the core, so their moment and levels are left out. Its PAW file is pslibrary's, regenerated with an added f projector that was set by agreement with VASP.", "The ground state's values with spin–orbit coupling are our DFT code's without it, plus the changes that VASP finds in r²SCAN, since our DFT code can't add it with our PAW files that hold 4f electrons in the core."], "caution": "Some of these results are doubtful; see the notes after them.", "values": {"seebeck_coefficient_microvolt_per_K": null}, "structure": {"cell": {"a": 4.44, "c": 7.988}, "sites": [["Nd", "2a", 0, 0, 0], ["Au", "2b", "1/3", "2/3", 0.2336], ["Ge", "2b", "1/3", "2/3", 0.7769]], "relaxed_in": "r²SCAN", "starting_structure": "a calculated one from the Materials Project"}, "ground_state": {"method": "r²SCAN", "program": "our DFT code", "energy_above_hull_meV_per_atom": 0, "magnetic_order_without_4f_moments": "none"}, "notes_on_the_results": {"notes": ["The interpolation misses further points by about 20 meV, which is more than our check allows. So the figures are only a guide, and aren't counted as this crystal's values.", "The bands are r²SCAN's, corrected by a fit to HSE06's own levels at 78 k-points. Near the edges the fit misses a point that is left out of it by about 20 meV, on average.", "The bands have an overlap of 1.03 eV, against an overlap of 0.89 eV in r²SCAN. A narrow gap or an overlap can change much with the method, and these results with it. The 4f electrons of Nd are held in the core. That leaves out their moments, which would scatter the carriers, and their levels, which may lie in the gap and trap them.", "Within 0.3 eV of their top, the valence bands have maxima at a point near k = (0.01, 0, 0) (one valley). Here k is in the reciprocal axes of the conventional cell. Valleys with a barrier of under 15 meV between them count as one.", "These bands leave out spin–orbit coupling, which our DFT code can't give with the PAW files that we made to hold 4f in the core. It would change the coefficient wherever it splits or moves a band's edge. In VASP's r²SCAN, the bands have an overlap of 0.87 eV with it, and an overlap of 0.81 eV without.", "BoltzTraP2 interpolated the bands from 709 k-points that symmetry leaves distinct, and misses further points in and around the overlap by about 20 meV.", "If the real crystal has a gap, even HSE06 may leave it too narrow or closed, since the structure was relaxed without one, which can move the bonds that set it.", "The undoped crystal's own electrons and holes change the coefficient by 10 μV/K or more up to 10²⁰ per cm³ at 300 K, up to 10²⁰ at 600 K and up to 10²⁰ at 900 K, and the second set's often at heavier doping and lower temperature too. Those values, of which some even have their sign reversed, hang on the overlap, and on giving electrons and holes the same relaxation time.", "The undoped values hang on the overlap, and the coefficient above all on the assumption that electrons and holes have the same relaxation time. At 300, 600 and 900 K the two sets disagree even in its sign, so the bands alone don't settle it.", "The highest power factor is sought among the dopings of 10¹⁷ to 10²¹ per cm³ that give the coefficient the carriers' own sign, and leave the Fermi level within 0.5 eV of the overlap. At 900 K it is still rising at one of those limits. At 300, 600 and 900 K its coefficient is under 100 μV/K in size, so the carriers' own conduction of heat would leave a poor thermoelectric.", "The remaining notes are on the crystal's structure and ground state.", "Learned potentials relaxed some other structures of this formula and put them higher, and DFT didn't calculate them, so one may still be lower."]}, "run_times": {"this_property": ["Our DFT code, r²SCAN single point with band energies, 6 runs (6 atoms, 600 k-points): from 15 s (bands at 10 k-points) to 29 s (bands at 210 k-points) on 4 vCPUs (AMD EPYC), summing to 1.8 min.", "Our DFT code, r²SCAN single point with band energies, 2 runs (6 atoms, 600 k-points): 12 s (bands at 243 k-points) and 16 s (bands at 248 k-points) on 16 vCPUs (AMD EPYC).", "Gaussian-process model of a hybrid's correction to the bands, 4 runs: 2 s each on 4 vCPUs (AMD EPYC), summing to 8 s.", "Our DFT code, HSE06 single point with band energies, 3 runs (6 atoms, 75 k-points, light settings): from 2.0 min (bands at 20 k-points) to 3.0 min (bands at 28 k-points) on 16 vCPUs (AMD EPYC), summing to 7.6 min.", "BoltzTraP2, band interpolation and Boltzmann transport (6 atoms, 12 bands, 709 irreducible k-points): 39 s on 4 vCPUs (AMD EPYC).", "BoltzTraP2, band interpolation and search for valleys (6 atoms, 12 bands, 709 irreducible k-points): 27 s on 4 vCPUs (AMD EPYC).", "Together these used 2.4 vCPU-hours."]}}